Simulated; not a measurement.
{"formula": "K2In2SnO6", "space_group": "C2/m", "property": "refractive index and optical absorption", "method": {"name": "r²SCAN by independent particles, moved to HSE06's gap, without excitons, local fields, phonons or spin–orbit coupling", "program": "dft", "known_error": "In our tests on 54 crystals with direct gaps over 1.2 eV, it missed the refractive index measured below the gap by 3% on average, while Abbe numbers were about a quarter too high, and absorption near the edge was often only half the measured."}, "notes": ["The onsets share the error of HSE06's gap. In our tests on 31 oxides and halides of Zn, Cd, Ga, In, Ge, Sn or Sb, HSE06's gap was nearly always narrower than the measured one, by 0.55 eV on average.", "The remaining notes are on the crystal's structure and ground state.", "The gap in r²SCAN is typically 20 to 30% too narrow, by our tests."], "values": {"refractive_index_at_long_wavelengths": 1.79, "electronic_permittivity": 3.22, "refractive_index_at_589_nm": 1.83, "refractive_index_at_589_nm_by_polarisation": {"perpendicular to the ab plane": 1.77, "along b": 1.86, "along a": 1.86}, "birefringence_at_long_wavelengths": 0.084, "birefringence_at_589_nm": 0.091, "abbe_number": 34, "onset_of_direct_absorption_at_1_per_μm_eV": 4.45, "onset_above_band_gap_eV": 0.6, "onset_of_direct_absorption_at_10_per_μm_eV": 4.94, "direct_absorption_at_589_nm_per_μm": 0, "efficiency_of_an_ideal_solar_cell_0.5_μm_thick_by_direct_absorption_percent": 0.0}, "structure": {"cell": {"a": 5.625, "b": 9.681, "c": 6.549, "beta": 107.15}, "sites": [["K", "4g", 0, 0.17, 0], ["In", "4h", 0, 0.3347, 0.5], ["Sn", "2c", 0, 0, 0.5], ["O", "4i", 0.2563, 0, 0.3254], ["O", "8j", 0.218, 0.1615, 0.6756]], "relaxed_in": "r²SCAN", "starting_structure": "a calculated one from the Alexandria database"}, "ground_state": {"method": "r²SCAN", "program": "dft", "energy_above_hull_meV_per_atom": 0, "magnetic_order": "none"}, "notes_on_the_results": {"notes": ["Every transition is moved up by 0.97 eV, which makes the least direct gap 3.96 eV, as in HSE06. The band gap in HSE06 is 3.85 eV, and without phonons nothing is absorbed between the two.", "The transition across r²SCAN's least direct gap, at Γ, is forbidden or nearly so: its Kane energy 2|p|²/m is under 0.01 eV. The first transition at that point whose mean Kane energy is 1 eV or more lies 0.53 eV higher.", "Direct absorption that is under 1 per μm, but can still matter in a thick piece, begins at the least direct gap of 3.96 eV.", "The polarisations' onsets lie close together: their spread, from where one reaches 1 per μm to where all do, is 0.04 eV.", "Up to 11 eV, the mean ε₂, smoothed by 0.1 eV, has a peak of 4.0 at 9.1 eV."]}, "run_times": {"this_property": ["HSE06 single point with band energies (11 atoms, 63 k-points, bands at 7 k-points): 20 s on 16 vCPUs (Intel Xeon 6975P-C).", "r²SCAN single point with independent-particle optics (11 atoms, 100 k-points, 83 bands, k·p interpolation between the k-points): 32 s on 4 vCPUs (AMD EPYC).", "r²SCAN single point with independent-particle optics (11 atoms, 100 k-points, 1 k-point for the optics, 19 empty bands): 14 s on 4 vCPUs (AMD EPYC).", "Together these used 8.4 vCPU-minutes."]}}